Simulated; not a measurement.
{"material": "amorphous Si₅₈H₄₂ at 1.839 g/cm³", "family": "covalent amorphous films", "design": {"base": "Si", "second": "H", "second_percent": 42, "third": null, "third_percent": 0, "fourth": null, "fourth_percent": 0, "packing": 88}, "nominal_atomic_percent": {"H": 42.0, "Si": 58.0}, "method": "One cell of this glass, which learned potentials quenched from the melt and DFT then relaxed. One cell's values scatter about the glass's. Springs hindered gas molecules from forming while it was hot, and where there is Si they also hinder any O from bonding to C or H. The density is an input. So fast a quench leaves far more dangling bonds than a real film has, and the composition may really crystallise or unmix. VASP then calculated the cells in r²SCAN+rVV10 at one k-point, without spin. A cell counts as relaxed if no force is over 0.15 eV/Å. A learned potential proposes how the ions follow a strain or a field, and directions in which it slides are pinned. That can leave one cell's modulus a fifth too high. The moduli are Voigt's averages, an upper bound. Neighbours are counted within 0.4 Å of the sum of their covalent radii but not across four-membered rings, and their means are over the atoms other than hydrogen. The mean bond length averages each kind of bond's median, and leaves out bonds to hydrogen. The formation energy is from the elements' crystals and molecules, whose runs had their own cutoff and k-meshes, with no correction. The electrons' responses are plain r²SCAN's. The spectrum is of independent electrons on a finer mesh, with the empty bands raised by HSE06's shift. The index is at 633 nm, from ε∞ in a finite field, with that spectrum's dispersion. A defect's absorption can pull a cell's index below √ε∞.", "check_against_measurements": {"summary": "Against measurements on deposited films, at their measured densities, this method's mean error, and its root-mean-square error in a change, were: Young's modulus 15% high and 31% (9 cases, and 4 with no value); index 31% high and 76% (10 cases, and 7 with no value); dielectric constant κ 4% low and 23% (13 cases, and 1 with no value). Over amorphous materials of all sorts, they were 1% high and 2% for 50 bond lengths, and 1% high and 13% for 53 coordination numbers. The index did no better than predicting no change. No formation energy or thermal conductivity was compared.", "properties": {"Young's modulus": {"bar": "missed, with an error in a change of 31%, against a bar of 22% and 143% for predicting no change", "least_change_taken_as_resolved": "37%"}, "dielectric constant κ": {"bar": "missed, with an error in a change of 23%, against a bar of 15% and 40% for predicting no change", "least_change_taken_as_resolved": "27%"}, "mean bond length": {"bar": "missed, with an error in a change of 2.7% among films, against a bar of 2% and 22% for predicting no change", "least_change_taken_as_resolved": "4%"}, "mean coordination number": {"bar": "missed, with an error in a change of 13% (15% among films), against a bar of 10% and 69% for predicting no change", "least_change_taken_as_resolved": "17%"}}, "failed": {"refractive index": "an error in a change of 76%, against a bar of 3.5% and 18% for predicting no change"}}, "atoms_in_the_cell": {"H": 60, "Si": 83}, "density_g_per_cm3": 1.839, "youngs_modulus_gpa": 52.282, "mean_coordination": 3.988, "mean_bond_length_angstrom": 2.338, "formation_energy_ev_per_atom": 0.157, "pressure_gpa": 1.528, "static_dielectric_constant": 8.673, "refractive_index": 3.033, "bulk_modulus_gpa": 37.027, "shear_modulus_gpa": 20.67, "electronic_dielectric_constant": 7.52, "hse06_gap_between_levels_at_gamma_ev": 1.289, "failures": [], "structure_from_the_learned_potential": {"cubic_cell_side_angstrom": 12.926, "positions_angstrom": {"H": [[1.502, 0.253, 4.618], [4.767, 1.751, 1.943], [11.058, 2.303, 0.291], [1.676, 7.585, 5.044], [4.911, 7.616, 0.538], [0.978, 2.913, 0.874], [8.56, 3.282, 8.618], [1.542, 8.956, 1.404], [1.209, 6.598, 1.167], [8.862, 10.517, 4.57], [1.395, 10.237, 6.45], [2.706, 6.644, 3.053], [6.191, 1.117, 4.459], [1.386, 5.141, 12.027], [12.096, 2.768, 2.478], [5.507, 8.589, 2.309], [4.926, 9.806, 10.896], [9.595, 9.98, 1.582], [7.875, 3.337, 12.689], [5.007, 8.765, 6.731], [3.483, 5.62, 6.646], [6.081, 10.612, 3.354], [3.383, 9.299, 5.029], [11.7, 11.099, 12.351], [6.632, 8.871, 4.962], [9.346, 8.168, 9.056], [10.43, 8.455, 12.413], [3.074, 11.528, 4.277], [8.649, 12.463, 3.863], [12.924, 7.561, 7.625], [5.218, 4.738, 5.05], [3.668, 1.428, 5.28], [2.448, 11.282, 1.742], [4.218, 10.918, 7.223], [2.052, 8.579, 8.459], [6.709, 3.663, 7.385], [10.585, 4.242, 12.356], [7.507, 11.009, 5.288], [5.55, 1.476, 6.773], [12.273, 4.578, 0.956], [3.158, 9.223, 12.609], [10.421, 8.353, 7.204], [5.025, 7.101, 5.006], [10.376, 6.246, 8.64], [5.535, 11.997, 5.969], [1.36, 5.996, 6.467], [9.408, 7.857, 5.172], [12.362, 8.239, 5.055], [0.488, 1.621, 9.324], [3.068, 0.511, 2.414], [2.458, 4.142, 5.246], [6.032, 8.193, 11.579], [4.28, 9.237, 8.893], [11.298, 8.458, 9.034], [2.215, 4.573, 1.968], [12.287, 9.777, 6.894], [1.488, 2.823, 3.547], [0.356, 2.957, 11.484], [7.87, 10.958, 2.15], [7.858, 8.434, 2.428]], "Si": [[4.201, 1.839, 10.143], [5.157, 11.475, 0.621], [1.148, 3.694, 4.705], [9.341, 4.134, 2.296], [10.718, 9.444, 2.405], [8.996, 1.877, 5.682], [6.273, 4.921, 8.055], [7.003, 2.126, 12.549], [12.104, 9.243, 9.991], [10.759, 3.153, 6.535], [7.131, 2.254, 4.231], [9.747, 0.541, 3.953], [1.175, 9.464, 2.754], [11.35, 7.354, 12.843], [7.373, 6.77, 7.202], [6.244, 4.399, 4.025], [7.555, 10.433, 8.32], [7.836, 5.379, 0.975], [7.475, 8.102, 11.238], [12.566, 5.435, 3.98], [8.468, 0.671, 0.572], [4.437, 6.216, 0.58], [4.55, 5.144, 11.44], [11.022, 12.223, 9.533], [10.833, 9.675, 6.687], [10.2, 1.321, 10.245], [10.61, 10.628, 11.159], [5.746, 4.721, 1.775], [1.374, 2.473, 12.446], [3.58, 3.056, 12.016], [10.585, 1.034, 12.604], [3.942, 5.023, 7.927], [8.658, 1.931, 2.488], [8.393, 10.256, 11.885], [10.307, 10.213, 4.553], [4.083, 1.268, 6.7], [10.038, 3.174, 8.777], [10.936, 7.17, 2.221], [0.476, 7.662, 4.155], [5.104, 2.685, 0.841], [3.484, 12.132, 7.645], [9.224, 6.507, 5.776], [1.389, 0.156, 12.624], [10.866, 5.153, 9.526], [1.269, 5.953, 10.78], [2.445, 6.017, 1.73], [1.273, 11.546, 7.155], [6.484, 2.263, 10.323], [12.392, 11.048, 2.32], [5.886, 7.957, 5.854], [7.867, 8.231, 8.938], [3.128, 8.529, 9.495], [2.203, 9.41, 11.483], [0.375, 0.116, 5.584], [0.916, 2.718, 8.402], [5.17, 11.232, 11.192], [3.09, 12.53, 1.238], [7.535, 11.507, 0.818], [3.353, 6.249, 9.823], [0.012, 2.326, 6.28], [6.885, 11.659, 6.452], [11.62, 12.152, 4.221], [3.692, 12.493, 9.944], [12.221, 12.34, 0.379], [0.161, 4.807, 9.145], [8.575, 7.127, 2.29], [0.168, 11.252, 9.199], [3.146, 10.12, 3.813], [5.055, 9.986, 2.478], [7.271, 11.573, 10.305], [9.692, 11.345, 7.849], [11.249, 5.387, 5.933], [8.023, 0.741, 9.549], [0.337, 7.962, 11.532], [1.751, 11.649, 10.86], [11.67, 4.186, 2.248], [3.237, 2.807, 8.234], [10.37, 5.554, 11.694], [8.391, 0.298, 7.252], [0.123, 6.128, 7.27], [8.086, 5.881, 11.67], [6.608, 4.606, 10.35], [8.293, 5.493, 3.939]]}}, "structure_relaxed_by_dft": {"cubic_cell_side_angstrom": 12.926, "positions_angstrom": {"H": [[1.522, 0.229, 4.639], [4.741, 1.723, 1.87], [11.107, 2.284, 0.309], [1.551, 7.638, 5.046], [4.992, 7.629, 0.519], [1.035, 2.944, 0.945], [8.535, 3.274, 8.59], [1.427, 8.874, 1.354], [1.201, 6.543, 1.171], [8.85, 10.559, 4.646], [1.435, 10.178, 6.516], [2.758, 6.772, 3.025], [6.219, 1.098, 4.376], [1.465, 5.191, 12.056], [12.085, 2.794, 2.446], [5.501, 8.558, 2.308], [4.912, 9.815, 10.877], [9.534, 10.093, 1.58], [7.914, 3.308, 12.616], [5.036, 8.745, 6.715], [3.494, 5.662, 6.601], [5.991, 10.633, 3.369], [3.344, 9.15, 4.949], [11.755, 11.034, 12.358], [6.681, 8.913, 4.945], [9.397, 8.141, 9.098], [10.346, 8.404, 12.225], [2.984, 11.42, 4.293], [8.644, 12.483, 3.799], [12.816, 7.497, 7.776], [5.241, 4.762, 5.049], [3.699, 1.402, 5.255], [2.397, 11.229, 1.685], [4.21, 10.931, 7.235], [1.971, 8.597, 8.488], [6.706, 3.675, 7.324], [10.578, 4.217, 12.347], [7.505, 11.021, 5.287], [5.573, 1.454, 6.797], [12.314, 4.66, 0.96], [3.149, 9.213, 12.636], [10.405, 8.378, 7.212], [5.101, 7.096, 4.956], [10.453, 6.264, 8.636], [5.536, 12.006, 6.059], [1.377, 6.072, 6.545], [9.487, 7.847, 5.196], [12.19, 8.169, 5.007], [0.617, 1.537, 9.393], [3.074, 0.438, 2.468], [2.486, 4.047, 5.408], [6.013, 8.204, 11.539], [4.208, 9.319, 8.891], [11.256, 8.555, 9.021], [2.337, 4.605, 2.062], [12.321, 9.766, 6.873], [1.57, 2.729, 3.639], [0.326, 3.008, 11.551], [7.823, 10.965, 2.206], [7.761, 8.452, 2.344]], "Si": [[4.178, 1.866, 10.114], [5.14, 11.453, 0.617], [1.203, 3.61, 4.788], [9.38, 4.187, 2.273], [10.644, 9.495, 2.373], [8.993, 1.871, 5.663], [6.282, 4.932, 8.019], [6.999, 2.116, 12.507], [12.09, 9.273, 10.01], [10.764, 3.116, 6.542], [7.144, 2.258, 4.198], [9.756, 0.551, 3.923], [1.092, 9.385, 2.712], [11.275, 7.38, 12.807], [7.425, 6.772, 7.183], [6.257, 4.411, 4.018], [7.616, 10.436, 8.34], [7.84, 5.391, 0.956], [7.464, 8.109, 11.227], [12.673, 5.33, 4.049], [8.453, 0.682, 0.58], [4.462, 6.247, 0.561], [4.549, 5.188, 11.406], [11.031, 12.258, 9.555], [10.861, 9.679, 6.664], [10.205, 1.355, 10.245], [10.599, 10.674, 11.191], [5.758, 4.729, 1.756], [1.38, 2.532, 12.487], [3.582, 3.1, 11.983], [10.572, 1.046, 12.597], [3.948, 5.061, 7.883], [8.709, 1.985, 2.47], [8.386, 10.261, 11.949], [10.286, 10.233, 4.541], [4.097, 1.266, 6.685], [10.016, 3.187, 8.764], [10.903, 7.231, 2.185], [0.351, 7.614, 4.143], [5.11, 2.694, 0.806], [3.467, 12.144, 7.655], [9.277, 6.48, 5.762], [1.402, 0.207, 12.644], [10.873, 5.144, 9.528], [1.277, 5.949, 10.78], [2.478, 6.051, 1.745], [1.267, 11.509, 7.174], [6.468, 2.263, 10.282], [12.371, 11.036, 2.3], [5.939, 7.968, 5.818], [7.918, 8.231, 8.938], [3.078, 8.571, 9.496], [2.168, 9.402, 11.526], [0.382, 0.063, 5.593], [0.932, 2.655, 8.444], [5.176, 11.239, 11.182], [3.074, 12.494, 1.26], [7.51, 11.526, 0.871], [3.341, 6.287, 9.782], [0.012, 2.253, 6.33], [6.907, 11.653, 6.475], [11.626, 12.154, 4.203], [3.682, 12.507, 9.956], [12.223, 12.357, 0.364], [0.173, 4.734, 9.186], [8.524, 7.17, 2.251], [0.171, 11.269, 9.23], [3.082, 10.027, 3.773], [5.013, 9.95, 2.468], [7.302, 11.57, 10.33], [9.743, 11.369, 7.833], [11.289, 5.332, 5.951], [8.031, 0.739, 9.557], [0.296, 7.943, 11.536], [1.743, 11.656, 10.9], [11.71, 4.245, 2.254], [3.245, 2.836, 8.187], [10.359, 5.537, 11.693], [8.415, 0.308, 7.25], [0.12, 6.097, 7.33], [8.074, 5.879, 11.652], [6.595, 4.609, 10.314], [8.297, 5.539, 3.915]]}}, "run_times": ["melt and quenches on learned NEPs in LAMMPS, and an anneal on PET-MAD-S 1.6, 6 runs (142 to 143 atoms): 5,022 to 6,532 s each on 4 vCPUs (AMD EPYC).", "r²SCAN+rVV10 relaxation in VASP, 6 runs (142 to 143 atoms): 341 to 972 s each on 16 vCPUs (AMD EPYC).", "r²SCAN response to a field in VASP, 4 runs (143 atoms): 613 to 940 s each on 16 vCPUs (AMD EPYC).", "r²SCAN+rVV10 force constants in VASP, 4 runs (143 atoms): 424 to 591 s each on 16 vCPUs (AMD EPYC, Intel Xeon).", "r²SCAN+rVV10 elastic constants in VASP, 6 runs (142 to 143 atoms): 470 to 1,108 s each on 16 vCPUs (AMD EPYC, Intel Xeon).", "HSE06 levels in VASP, 4 runs (143 atoms): 88 to 121 s each on 16 vCPUs (AMD EPYC).", "r²SCAN optical spectrum in VASP, 4 runs (143 atoms): 286 to 498 s each on 16 vCPUs (AMD EPYC, Intel Xeon)."]}